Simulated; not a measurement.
{"formula": "MnHfO4", "space_group": "P2/c", "property": "infrared spectrum", "method": {"name": "r²SCAN+U (U = 1.7 eV on Mn), from the harmonic vibrations at Γ and the Born charges, with those charges from Berry phases, and with the electronic permittivity in HSE06", "program": "dft", "known_error": "In our tests of r²SCAN on 200 measured infrared and Raman lines of 41 crystals, half of the frequencies were within 1.6% and nine in ten within 7%, soft ones worst, but no intensity was compared with a measurement; none of those tests was on a magnet."}, "notes": ["In our tests HSE06's electronic permittivity was 5% below the measured one in MnO, and 7 to 25% below PBEsol+U's in four oxides.", "By symmetry, the optical modes are 8Ag + 10Bg, seen in Raman spectra alone; and 7Au + 8Bu, seen in infrared spectra alone.", "Only a few kinds of bond are examined in naming a mode's motion, so it may also stretch others.", "The lines are at their harmonic, transverse frequencies. Stability away from Γ wasn't calculated. Intensities are areas, averaged over directions and for a mole of the formula as it's written. A relative one has the largest as 100, and is null where symmetry forbids the line. Brackets give the direction of the field that is absorbed. Only the main shares of the kinetic energy are given.", "The values leave out spin–orbit coupling.", "The remaining notes are on the crystal's structure and ground state.", "In our tests on oxides, the gap in r²SCAN with a U missed measured ones by 0.5 eV on average, and was about as often too wide as too narrow.", "r²SCAN+U can choose the wrong magnetic order, or give one to a crystal that really has none."], "caution": "Some of these results are doubtful; see the notes after them.", "values": {"infrared_active_lines": 15, "strongest_line_cm-1": 429, "its_intensity_km_per_mol": 1661, "total_intensity_km_per_mol": 7099, "highest_polar_longitudinal_frequency_cm-1": 778, "lines": [{"frequency_cm-1": 74, "symmetry": "Bu (⊥ b)", "relative_intensity": 8, "raman_active": false, "kinetic_energy": "O 73%, Hf 18%"}, {"frequency_cm-1": 92, "symmetry": "Bg", "relative_intensity": null, "raman_active": true, "kinetic_energy": "Hf 82%, O 16%"}, {"frequency_cm-1": 129, "symmetry": "Ag", "relative_intensity": null, "raman_active": true, "kinetic_energy": "Hf 86%"}, {"frequency_cm-1": 135, "symmetry": "Bg", "relative_intensity": null, "raman_active": true, "kinetic_energy": "Hf 90%"}, {"frequency_cm-1": 174, "symmetry": "Au (∥ b)", "relative_intensity": 15, "raman_active": false, "kinetic_energy": "O 38%, Hf 36%, Mn 26%"}, {"frequency_cm-1": 196, "symmetry": "Bu (⊥ b)", "relative_intensity": 24, "raman_active": false, "kinetic_energy": "O 48%, Hf 33%, Mn 20%"}, {"frequency_cm-1": 247, "symmetry": "Bg", "relative_intensity": null, "raman_active": true, "kinetic_energy": "O 74%"}, {"frequency_cm-1": 268, "symmetry": "Ag", "relative_intensity": null, "raman_active": true, "kinetic_energy": "O 87%"}, {"frequency_cm-1": 271, "symmetry": "Bu (⊥ b)", "relative_intensity": 2, "raman_active": false, "kinetic_energy": "O 63%, Mn 31%"}, {"frequency_cm-1": 295, "symmetry": "Bg", "relative_intensity": null, "raman_active": true, "kinetic_energy": "Mn 82%, O 18%"}, {"frequency_cm-1": 318, "symmetry": "Au (∥ b)", "relative_intensity": 0, "raman_active": false, "kinetic_energy": "O 90%"}, {"frequency_cm-1": 337, "symmetry": "Ag", "relative_intensity": null, "raman_active": true, "kinetic_energy": "Mn 60%, O 38%"}, {"frequency_cm-1": 363, "symmetry": "Bg", "relative_intensity": null, "raman_active": true, "kinetic_energy": "O 88%"}, {"frequency_cm-1": 363, "symmetry": "Ag", "relative_intensity": null, "raman_active": true, "kinetic_energy": "O 92%"}, {"frequency_cm-1": 367, "symmetry": "Au (∥ b)", "relative_intensity": 2, "raman_active": false, "kinetic_energy": "O 88%"}, {"frequency_cm-1": 374, "symmetry": "Bu (⊥ b)", "relative_intensity": 24, "raman_active": false, "kinetic_energy": "O 61%, Mn 20%, Hf 19%"}, {"frequency_cm-1": 417, "symmetry": "Bg", "relative_intensity": null, "raman_active": true, "kinetic_energy": "Mn 77%"}, {"frequency_cm-1": 429, "symmetry": "Bu (⊥ b)", "relative_intensity": 100, "raman_active": false, "kinetic_energy": "O 63%, Mn 36%", "motion": "stretches Mn–O"}, {"frequency_cm-1": 491, "symmetry": "Bg", "relative_intensity": null, "raman_active": true, "kinetic_energy": "O 98%", "motion": "stretches Mn–O"}, {"frequency_cm-1": 495, "symmetry": "Ag", "relative_intensity": null, "raman_active": true, "kinetic_energy": "O 87%", "motion": "stretches Mn–O"}, {"frequency_cm-1": 497, "symmetry": "Au (∥ b)", "relative_intensity": 98, "raman_active": false, "kinetic_energy": "O 65%, Mn 35%", "motion": "stretches Mn–O"}, {"frequency_cm-1": 514, "symmetry": "Bu (⊥ b)", "relative_intensity": 51, "raman_active": false, "kinetic_energy": "O 76%, Mn 24%", "motion": "stretches Mn–O"}, {"frequency_cm-1": 534, "symmetry": "Bu (⊥ b)", "relative_intensity": 42, "raman_active": false, "kinetic_energy": "O 96%", "motion": "stretches Mn–O"}, {"frequency_cm-1": 546, "symmetry": "Bg", "relative_intensity": null, "raman_active": true, "kinetic_energy": "O 97%"}, {"frequency_cm-1": 574, "symmetry": "Ag", "relative_intensity": null, "raman_active": true, "kinetic_energy": "O 96%"}, {"frequency_cm-1": 575, "symmetry": "Bu (⊥ b)", "relative_intensity": 56, "raman_active": false, "kinetic_energy": "O 78%, Mn 22%", "motion": "stretches Mn–O"}, {"frequency_cm-1": 613, "symmetry": "Au (∥ b)", "relative_intensity": 0, "raman_active": false, "kinetic_energy": "O 99%", "motion": "stretches Mn–O"}, {"frequency_cm-1": 644, "symmetry": "Ag", "relative_intensity": null, "raman_active": true, "kinetic_energy": "O 95%", "motion": "stretches Mn–O"}, {"frequency_cm-1": 650, "symmetry": "Au (∥ b)", "relative_intensity": 5, "raman_active": false, "kinetic_energy": "O 100%", "motion": "stretches Mn–O"}, {"frequency_cm-1": 657, "symmetry": "Bg", "relative_intensity": null, "raman_active": true, "kinetic_energy": "O 92%", "motion": "stretches Mn–O"}, {"frequency_cm-1": 680, "symmetry": "Bg", "relative_intensity": null, "raman_active": true, "kinetic_energy": "O 99%", "motion": "stretches Mn–O"}, {"frequency_cm-1": 695, "symmetry": "Au (∥ b)", "relative_intensity": 0, "raman_active": false, "kinetic_energy": "O 100%"}, {"frequency_cm-1": 762, "symmetry": "Ag", "relative_intensity": null, "raman_active": true, "kinetic_energy": "O 98%", "motion": "stretches Mn–O"}]}, "structure": {"cell": {"a": 4.744, "b": 5.22, "c": 5.016, "beta": 97.87}, "sites": [["Mn", "2e", 0, 0.1629, 0.25], ["Hf", "2f", 0.5, 0.7132, 0.25], ["O", "4g", 0.23, 0.0826, 0.9757], ["O", "4g", 0.259, 0.4033, 0.4015]], "relaxed_in": "r²SCAN+U (U = 1.7 eV on Mn)", "starting_structure": "a calculated one from the Alexandria database"}, "ground_state": {"method": "r²SCAN+U", "program": "dft", "energy_above_hull_meV_per_atom": 50, "magnetic_order": "antiferromagnetic"}, "notes_on_the_results": {"notes": ["The second strongest line, at 497 cm⁻¹, is 98% as strong as the strongest, so a small error could make them change places.", "The Born charges, as means over directions and each element's atoms, are 4.27 for Mn, 5.83 for Hf and −2.52 for O. A line's dipole needn't follow from the mean Born charges, since their principal values run from −4.26 to −1.12 for O."]}, "run_times": {"this_property": ["r²SCAN+U finite-difference Γ-point phonons with their ground state (24 atoms, 75 k-points, spin-polarised): 17 min on 16 vCPUs (Intel Xeon).", "r²SCAN+U single point with Berry-phase polarisation, 19 runs (24 atoms, 96 k-points, spin-polarised): 33 to 95 s each on 16 vCPUs (Intel Xeon), summing to 19 min.", "HSE06 single point (24 atoms, 24 k-points, spin-polarised): 92 s on 16 vCPUs (Intel Xeon).", "HSE06 DFPT permittivity and Born charges with their ground state (24 atoms, 24 k-points, further k-points of its own for the field's response, spin-polarised): 13 min on 32 vCPUs (Intel Xeon).", "Together these used 17 vCPU-hours."]}}